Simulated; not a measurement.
{"formula": "RbLiHfSe3", "space_group": "Cmcm", "property": "spin–orbit splittings at the band edges", "method": {"name": "r²SCAN with spin–orbit coupling", "program": "dft", "known_error": "In our tests on 11 semiconductors with no atom heavier than tellurium, r²SCAN's split-off energies were typically 5% under the measured ones (in Carrier and Wei, arXiv:cond-mat/0403409), while its gaps are usually too narrow, and its spin splittings have had only one test against measurement (Sakano et al., arXiv:1205.3005)."}, "notes": ["The bands, and so the gap, were made self-consistent with spin–orbit coupling, with no atom moved.", "The crystal has an inversion, which with time reversal keeps every level twofold, so no band's spins are split.", "Coordinates of k are in the reciprocal axes of the conventional cell.", "The remaining notes are on the crystal's structure and ground state.", "The gap in r²SCAN+rVV10 is typically 20 to 30% too narrow, by our tests.", "With spin–orbit coupling a gap in r²SCAN+rVV10 is usually too narrow, so it needn't be nearer the real one than the gap without."], "caution": "Some of these results are doubtful; see the notes after them.", "structure": {"cell": {"a": 3.925, "b": 14.808, "c": 10.356}, "sites": [["Rb", "4c", 0, 0.2588, 0.25], ["Li", "4c", 0, 0.5425, 0.25], ["Hf", "4a", 0, 0, 0], ["Se", "4c", 0, 0.9463, 0.25], ["Se", "8f", 0, 0.3788, 0.543]], "relaxed_in": "r²SCAN+rVV10", "starting_structure": "a calculated one, made by putting other elements into a structure from the Materials Project or the Crystallography Open Database and relaxing it with the learned potential PET-OMat"}, "values": {"r²SCAN_gap_without_the_coupling_eV": 1.46, "r²SCAN_gap_with_the_coupling_eV": 1.35, "valence_top_at": "Γ", "conduction_bottom_at": "near k = (0.5, 0, 0)", "valence_spin_splitting_meV": 0, "valence_spin_splitting_coefficient_α_eV_Å": 0, "conduction_spin_splitting_meV": 0, "conduction_spin_splitting_coefficient_α_eV_Å": 0}, "ground_state": {"method": "r²SCAN+rVV10", "program": "dft", "energy_above_hull_meV_per_atom": 0, "magnetic_order": "none"}, "notes_on_the_results": {"notes": ["Without the coupling, the valence edge at Γ has three levels within 432 meV. With it, the second pair of levels there lies 232 meV lower than the first, and the third 601 meV lower. The closest fit to one threefold level has a split-off energy of 360 meV. That doesn't count as a value, since levels so far apart may be unrelated, and fit by chance.", "Without the coupling, the conduction edge isn't a threefold level that lies clear of the other bands, so it gets no split-off energy."]}, "run_times": {"this_property": ["r²SCAN single point, 2 runs (12 atoms): 17 s (48 k-points) and 36 s (144 k-points) on 4 vCPUs (Intel Xeon).", "r²SCAN single point with band energies (12 atoms, 48 k-points, bands at 67 k-points): 9 s on 16 vCPUs (Intel Xeon).", "r²SCAN single point with band energies (12 atoms, 48 k-points, bands at 30 k-points): 26 s on 4 vCPUs (Intel Xeon).", "r²SCAN+SOC single point with band energies (12 atoms, 48 k-points, with a search for the band edges over many further k-points): 19 s on 16 vCPUs (Intel Xeon).", "Together these used 13 vCPU-minutes."]}}